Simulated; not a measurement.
{"formula": "PH2F3", "space_group": "Cmc2_1", "property": "spin–orbit splittings at the band edges", "method": {"name": "r²SCAN with spin–orbit coupling", "program": "dft", "known_error": "In our tests on 11 semiconductors with no atom heavier than tellurium, r²SCAN's split-off energies were typically 5% under the measured ones (in Carrier and Wei, arXiv:cond-mat/0403409), while its gaps are usually too narrow, and its spin splittings have had only one test against measurement (Sakano et al., arXiv:1205.3005)."}, "notes": ["The bands, and so the gap, were made self-consistent with spin–orbit coupling, with no atom moved.", "Coordinates of k are in the reciprocal axes of the conventional cell.", "The remaining notes are on the crystal's structure and ground state.", "In a crystal of molecules, the gap in r²SCAN+rVV10 was typically 35 to 45% narrower than by G₀W₀ in our tests."], "structure": {"cell": {"a": 5.424, "b": 8.013, "c": 5.979}, "sites": [["P", "4a", 0, 0.1831, 0], ["H", "8b", 0.2282, 0.1078, 0.022], ["F", "4a", 0, 0.1381, 0.7305], ["F", "4a", 0, 0.2283, 0.2677], ["F", "4a", 0, 0.3731, 0.9409]], "relaxed_in": "r²SCAN+rVV10", "starting_structure": "a calculated one from the Materials Project"}, "values": {"r²SCAN_gap_without_the_coupling_eV": 7.32, "r²SCAN_gap_with_the_coupling_eV": 7.32, "valence_top_at": "zone-boundary point k = (0, 1, 0)", "conduction_bottom_at": "near k = (0, 0.79, 0)", "valence_spin_splitting_meV": 0, "valence_spin_splitting_coefficient_α_eV_Å": "under 0.05", "conduction_spin_splitting_meV": 0}, "ground_state": {"method": "r²SCAN+rVV10", "program": "dft", "energy_above_hull_meV_per_atom": 62, "magnetic_order": "none"}, "notes_on_the_results": {"notes": ["Without the coupling, neither edge is a threefold level that lies clear of the other bands, so no split-off energy is given.", "Spins at the valence edge: the band's two branches lie within 1 meV of each other. Near the zone-boundary point k = (0, 1, 0) they have no splitting that is linear in k, or one with a coefficient under 0.05 eV Å.", "Spins at the conduction edge: the band's two branches lie within 1 meV of each other. The edge lies 0.163 Å⁻¹ from the zone-boundary point k = (0, 1, 0), where time reversal makes them meet, and 61 meV lower than the band there. That is more than the splitting, so the edge has been moved by something else, and no linear coefficient describes it.", "The remaining notes are on the crystal's structure and ground state.", "The crystal lies 62 meV per atom above another structure of this formula, one built by analogy with a form of AsCl₂F₃, in space group P4/n, made of separate PF₆ and PH₄ groups."]}, "run_times": {"this_property": ["r²SCAN single point, 2 runs (12 atoms): 6 s (72 k-points) and 12 s (320 k-points) on 4 vCPUs (AMD EPYC).", "r²SCAN single point with band energies, 3 runs (12 atoms, 72 k-points): from 7 s (bands at 11 k-points) to 13 s (bands at 93 k-points) on 4 vCPUs (AMD EPYC), summing to 30 s.", "r²SCAN+SOC single point with band energies (12 atoms, 72 k-points, with a search for the band edges over many further k-points): 11 s on 16 vCPUs (AMD EPYC).", "Together these used 6.1 vCPU-minutes."]}}